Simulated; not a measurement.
{"formula": "ZrOTe", "space_group": "P4/nmm", "property": "point defect", "of": {"defect": "O vacancy"}, "method": {"name": "DD-RSH-CAM supercell at one k-point, with the atoms held where r²SCAN+rVV10 left them after a search in PBEsol, and corrected for its size", "program": "VASP 6.6.1, with our DFT code for the band gap and the permittivities, and pydefect 0.10.1 for the correction", "known_error": "Seven anion vacancies' levels were 0.2 eV from measured ones on average."}, "notes": ["Charges from +2 to 0 were calculated, in a supercell of 48 atoms whose images lie 10.3 Å apart. There, at one mean-value k-point, away from Γ, VASP relaxed five defect structures with PBEsol, and then, with r²SCAN+rVV10, the best at each charge that the defect held. A relaxation stops, often at its first step in the second functional, once it is predicted to gain under 4 meV more in the first or 8 meV in the second, and that gain is counted. One that runs out of steps may have up to 50 meV left. The size correction (after Kumagai and Oba) uses a static permittivity of 11 to 24 by axis.", "The remaining notes are on the crystal's structure and ground state.", "With spin–orbit coupling a gap in r²SCAN+rVV10 is usually too narrow, so it needn't be nearer the real one than the gap without."], "caution": "Some of these results are doubtful; see the notes after them.", "values": {"host_band_gap_eV": 1.3, "stable_charges": [0], "further_charges_may_be_stable": true, "transition_levels": []}, "structure": {"origin_choice": 2, "cell": {"a": 3.646, "c": 8.987}, "sites": [["Zr", "2c", 0.25, 0.25, 0.1334], ["O", "2a", 0.75, 0.25, 0], ["Te", "2c", 0.25, 0.25, 0.6818]], "relaxed_in": "r²SCAN+rVV10", "starting_structure": "a calculated one from the Alexandria database"}, "ground_state": {"method": "r²SCAN+rVV10", "program": "our DFT code", "energy_above_hull_meV_per_atom": 21, "magnetic_order": "none"}, "notes_on_the_results": {"notes": ["VASP then ran DD-RSH-CAM on one of the defect's structures and on the perfect cell, with the atoms held. Those are the states that were stable in r²SCAN or might become so, and the hybrid hasn't tested any other charge. The valence-band top is the perfect cell's highest level, moved by r²SCAN's step from its k-point to the true top, and the gap of 1.3 eV is DD-RSH-CAM's by our DFT code. These values leave out spin–orbit coupling, which narrows the ground state's gap by 0.23 eV. DD-RSH-CAM's share of exact exchange falls from 100% at short range to 9% at long range, which is the inverse of the crystal's electronic permittivity, and is half way between at 0.4 Å. Where a band edge is made of d levels whose shell isn't full, DD-RSH-CAM's gap can be far too wide: by 1 to 3 eV in the monoxides from MnO to NiO (Liu et al., 2020, J. Phys.: Condens. Matter 32, 015502). In our tests it is 0.7 eV too wide in TiO₂, whose shell is empty, and in LiCoO₂, whose cobalt has no moment, it is 6.5 eV where HSE06 gives 4.2.", "The defect is neutral at every Fermi level, with no level found in the gap. No positive state was found to be stable in the gap. No negative state was found to be stable in the gap.", "Counting from the valence-band top, the study from r²SCAN+rVV10's energies, in HSE06's gap of 1.3 eV, has no level in the gap.", "At a charge of 0, its 4 nearest Zr (at first 2.18 Å away) move by under 0.05 Å on average, and its 4 nearest O (at first 2.58 Å away) move about 0.05 Å inwards.", "No run was made at a negative charge, since the search stops where PBEsol shows no level of the defect's own for more electrons, so such a state isn't ruled out.", "The remaining notes are on the crystal's structure and ground state.", "At its size, the gap in r²SCAN+rVV10 is typically 20 to 40% too narrow, by our tests, and can be under half the real one."]}, "run_times": {"this_property": ["Our DFT code, r²SCAN DFPT permittivity and Born charges with their ground state (6 atoms, 196 k-points, 1,176-point k-mesh for the density and further k-points of its own for the field's response): 55 s on 4 vCPUs (AMD EPYC 9R45).", "Our DFT code, RPA@r²SCAN dielectric matrix at one q-point with its ground state (6 atoms, 9 k-points, 1,072 empty bands, 150 eV screening cutoff): 18 s on 16 vCPUs (Intel Xeon).", "Our DFT code, DD-RSH-CAM single point (6 atoms, 128 k-points): 22 s on 16 vCPUs (Intel Xeon).", "Our DFT code, DD-RSH-CAM's screened stand-in single point with band energies (6 atoms, 128 k-points, bands at 2 k-points): 42 s on 16 vCPUs (Intel Xeon).", "Our DFT code, r²SCAN single point, 2 runs (6 atoms): 6 s (100 k-points) and 6 s (294 k-points) on 4 vCPUs (AMD EPYC).", "Our DFT code, r²SCAN single point with band energies, 2 runs (6 atoms, 196 k-points): 7 s (bands at 17 k-points) and 11 s (bands at 123 k-points) on 4 vCPUs (AMD EPYC).", "Our DFT code, HSE06 single point with band energies (6 atoms, 128 k-points, bands at 2 k-points): 37 s on 16 vCPUs (Intel Xeon).", "Our DFT code, r²SCAN single point with band energies (6 atoms, 144 k-points, bands at 4 k-points): 7 s on 4 vCPUs (Intel Xeon).", "Our DFT code, r²SCAN DFPT Γ-point phonons, permittivity and Born charges with their ground state (6 atoms, 196 k-points, 1,176-point k-mesh for the density and further k-points of its own for the field's response): 56 s on 16 vCPUs (Intel Xeon).", "pydefect, finite-size charge corrections, 3 runs: 2 to 3 s each on 4 vCPUs (AMD EPYC), summing to 7 s.", "Its runs, timed or not, include those on the perfect crystal, and the semilocal search for the defect's structures."]}}